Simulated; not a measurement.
{"title": "Electromigration: the electrons' wind on Si as it jumps into a vacancy of VSi2", "method": "Plane-wave PAW DFT, at 570 eV with a Fermi–Dirac smearing of 0.1 eV and no spin–orbit coupling, in a cell of 162 sites at the cold lattice. r²SCAN relaxed this named jump's ends, from shaken starts, and its path, by a nudged elastic band of five images that also tried three routes to the side, and searched its start and top for lower electronic states. Other routes through the crystal weren't searched here. On a spline through that band, and with no further relaxation, 9 images (half of them by symmetry) gave self-consistent Hamiltonians on 4×4×4 k-points, which the program projected on s, p and d orbitals on 2×2×2. The highest energy is that of a parabola through the top three. The wind is from our own script, and not from that program. It sets each Hamiltonian into the infinite crystal, solves for the scattered waves at the Fermi level (broadened by 0.06 eV) to all orders, fills them as a current would with one relaxation time for all, and sums their work on the atom and its yielding neighbours. Between images it interpolates the Hamiltonians by a cubic, and takes more points of that wherever the force peaks. PBEsol, RPBE and LAK take the same path, scaled to each one's own volume of the crystal, and start from the same spin state. This is a jump in the bulk, whereas atoms in a thin line mostly move along its boundaries and faces. LAK's energies aren't given.", "our tests": "From cells of 64 sites to ones of 108 or 125, r²SCAN's K changed by 1 to 11% for the own atoms of Al, Cu and Mo, by 9 µΩ·cm (over half of a value near zero) for Rh's, and by 40% for Ni in NiAl. From about 100 sites to twice as many, it changed by 7% for that jump and by 4% for one of Al in CuAl2. Twice as many images changed it by 2% or less for Mn in Cu and Nb in Al3Nb, by 3 and 12 µΩ·cm (17% and nearly all, of values near zero) for Ir in IrAl and Rh in RhSi, and by 6 to 48% for Co in Cu, Rh, Ir, W and Co2Si, whose electronic state seems to switch on the way. A band of 11 images changed it by at most 5% in five crooked jumps, and twice the broadening raised Mo's by 11%. On unrelaxed jumps in PBEsol, a rough second route through the program's own linear response gave the force at the top within about 15% in Cu and Al and 35% in Mo. The single relaxation time is untested, and matters most where electrons and holes nearly cancel.", "lab check": "This method missed its lab check. Against 14 firmly measured effective charges times resistivities, nearly all in noble or simple metals, the main method had the wrong sign in 1 (sodium, whose cold cell distorted), and erred by a factor of 1.7 on average, with a wrong sign counted as tenfold. Against 14 less certain ones it had the wrong sign in 4, and the factor was 3.3. In transition metals its sign was wrong in 3 of 4. Most measurements include the direct force, and laboratories differ severalfold. We found none for Ru, Mo, Rh, Ir, W or a compound.", "host": {"formula": "VSi2", "structure": "C40", "space group": "P6_222 (180)", "a, b and c in r²SCAN, Å": [4.529, 4.529, 6.33]}, "jump": {"sites": "from the Si site to another", "length, Å": 2.47, "in units of a, b and c": [0.33, 0.16, 0.33], "its path, in r²SCAN": "With its copies this jump leads only along chains. By itself it then carries matter only that way, so K along the jump needn't be that of the drift."}, "result": {"about": "K is the current's work over the whole jump, divided by the jump's length, the charge e and the current density. It's negative where the atom is pushed along the electrons' flow, towards the anode, and K over the metal's resistivity is the wind's part of this jump's effective charge Z*. The field's direct force isn't in it. An element's measured Z* combines all the jumps that carry it through the crystal, and a solute's also has the flow of vacancies around it.", "the wind's coefficient K, in µΩ·cm, for a current along the jump": {"r²SCAN": -44, "PBEsol": -41, "RPBE": -50, "LAK": -45}, "K with the Fermi level 0.05 eV lower and higher, in r²SCAN": [-36, -52], "direction": "As calculated, with the current along the jump, the wind pushes it along the electrons' flow in each method, and their range is 20% of their mean. K's real sign may be the opposite, since this method often had the wrong sign against the few, uncertain measurements in transition metals.", "K for other currents, over the jump's length in their direction, in r²SCAN": {"along c": -25, "across c": -98}, "the size of its mean force at 10 MA/cm², in r²SCAN, eV/µm": 0.044, "the highest energy over the start, with no current, eV": {"r²SCAN": 0.81, "PBEsol": 0.74, "RPBE": 0.69}, "rates": {"about": "The common logarithm of (kT/h) exp(−E/kT), per second, for this jump once the vacancy is there, with the highest energy as E. The prefactor is assumed, so it may be a power of ten or two off. In our tests, larger cells changed such barriers by up to 7%, or by up to about 2.5 powers of ten at 105 °C.", "105 °C": {"r²SCAN": 2.1, "PBEsol": 3.0, "RPBE": 3.7}, "400 °C": {"r²SCAN": 7.1, "PBEsol": 7.6, "RPBE": 8.0}}}, "along the path, in r²SCAN": {"the atom's progress along the jump at each image, Å": [0.13, 0.4, 0.67, 0.95, 1.23, 1.51, 1.79, 2.07, 2.33], "energy at each image, eV": [0.0, 0.14, 0.43, 0.71, 0.81, 0.71, 0.43, 0.14, 0.0], "K in each stretch between images, µΩ·cm": [-40, -45, -48, -65, -65, -48, -45, -40], "its nearest atoms in r²SCAN, Å": {"at the start": ["1 V at 2.48", "1 Si at 2.51", "1 Si at 2.53", "1 V at 2.55", "1 Si at 2.57", "1 V at 2.57", "1 V at 2.65", "1 V at 2.67", "1 Si at 2.70", "1 Si at 2.91", "1 Si at 2.95"], "at the top": ["2 V at 2.32", "2 Si at 2.49", "2 Si at 2.59"]}, "the whole defect's resistivity, µΩ·cm per at.%": {"by our script, with Ziman's formula, along the jump": {"at the start": 41.4, "at the middle image": 43.0}, "at the start, as a mean over directions": {"by that formula": 54.5, "by the program's own solver, in r²SCAN": 49.8}}}, "series": ["The electrons' wind on the host atoms in conductors for wiring"], "structures, in r²SCAN": {"crystal": {"primitive vectors, Å": [[4.5288, 0.0, 0.0], [-2.2644, 3.9221, 0.0], [0.0, 0.0, 6.3297]], "atoms, Å": ["V -1.1322 1.961 1.0549", "V 1.1322 1.961 5.2747", "V 2.2644 0 3.1648", "Si 2.2644 2.6445 3.1648", "Si -1.158 3.2833 5.2747", "Si 1.158 3.2833 1.0549", "Si 0 1.2775 3.1648", "Si 3.4224 0.6388 5.2747", "Si 1.1064 0.6388 1.0549"], "supercell, in primitive vectors": [[0, 0, 2], [3, 0, 0], [0, 3, 0]]}, "the jump's two sites, Å": [[2.2644, 2.6445, 3.1648], [3.3708, 3.2833, 5.2747]], "the atom and its nearest at the start, from its first site": ["Si 0.065 0.03 0.112", "V -1.181 -0.717 2.118", "Si 0.028 2.536 0.027", "Si -1.085 0.624 -2.065", "V 2.273 1.305 -0.056", "V 1.13 -0.684 -2.112", "Si 2.255 -1.312 0.021", "V -2.269 1.283 0.012", "V 0.003 -2.641 0.004", "Si -2.254 -1.355 -0.007", "Si -0.998 1.854 2.11", "Si 1.141 -1.849 2.109", "Si 1.101 1.921 -2.12", "Si -1.154 -2.005 -2.105", "V 1.137 3.298 2.102", "V 3.459 -0.719 2.11", "Si -1.141 -3.279 2.115", "Si -3.413 0.641 2.114", "Si 3.422 0.634 -2.118", "V -1.131 3.238 -2.101", "Si 1.157 -3.283 -2.106"], "the atom and its nearest at the top, from its first site": ["Si 0.538 0.347 1.055", "V -1.198 -0.711 2.183", "V 2.321 1.322 -0.073", "Si -1.087 1.892 2.13", "Si 0.011 2.526 -0.021", "Si 1.138 -1.938 2.124", "Si 2.215 -1.315 -0.014", "V 1.131 3.266 2.098", "V -2.288 1.294 0.012", "V 0.009 -2.692 0.008", "V 3.433 -0.716 2.102", "Si 3.328 1.869 2.101", "Si -2.176 -1.309 0.008", "V 1.107 -0.701 4.258", "V 1.16 -0.671 -2.15", "Si -1.053 0.605 -2.023", "Si 1.109 1.854 4.134", "Si -1.095 0.633 4.224", "Si 1.105 1.903 -2.115", "Si -3.43 0.637 2.119", "Si 2.27 3.927 -0.01"]}, "run_times": ["r²SCAN relaxation of the perfect crystal (9 atoms): 11 s on 8 vCPUs (AMD EPYC).", "r²SCAN relaxations and nudged elastic band in the DFT code, in which at least one calculation stopped for want of memory (161 atoms): 3,378 s on 16 vCPUs (AMD EPYC).", "r²SCAN relaxations and nudged elastic band in the DFT code (161 atoms): 152 s on one H200.", "r²SCAN single points along a jump, with their models in local orbitals, in the DFT code (161 atoms): 2,112 s on 32 vCPUs (AMD EPYC).", "PBEsol stresses of the perfect crystal, for its volume, in the DFT code (9 atoms): 23 s on 8 vCPUs (AMD EPYC).", "PBEsol single points along a jump, with their models in local orbitals, in the DFT code (161 atoms): 5,219 s on 32 vCPUs (Intel Xeon).", "RPBE stresses of the perfect crystal, for its volume, in the DFT code (9 atoms): 23 s on 8 vCPUs (AMD EPYC).", "RPBE single points along a jump, with their models in local orbitals, in the DFT code (161 atoms): 5,862 s on 32 vCPUs (Intel Xeon).", "LAK stresses of the perfect crystal, for its volume, in the DFT code (9 atoms): 27 s on 8 vCPUs (AMD EPYC).", "LAK single points along a jump, with their models in local orbitals, in the DFT code (161 atoms): 1,988 s on 32 vCPUs (AMD EPYC).", "r²SCAN residual resistivity in the DFT code (161 atoms): 807 s on 16 vCPUs (AMD EPYC)."]}